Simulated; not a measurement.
{"material": "amorphous SiO₂/largely crystalline HfO₂ with an oxide layer of 75% Tc and 25% B", "family": "dipole layers between amorphous silica and largely crystalline hafnia", "design": {"dopant": "B", "codopant": "Tc", "share": 75}, "added_cations_1e14_per_cm2": {"B": 1.81, "Tc": 5.44}, "method": "Learned potentials made this structure. NEP89 quenched the two films, and PET-MAD relaxed them, and then, with every mass set to 25 u, melted the middle of the stack at 5000 K, held it at 3200 K for 4.5 ps, cooled it to 1400 K in 9 ps and then to 100 K, and relaxed it. r²SCAN at 500 eV (PAW, Γ point, dipole correction) then relaxed it for up to 12 steps, towards 0.12 eV/Å. Atoms tagged 0 stayed where the potentials put them, and those tagged 2 moved as one body. The undoped stacks' and crystalline oxides' values were calculated beforehand in the DFT code, with the same PAW files. A threshold shift is the vacuum step of a blank, which is the same stack with a layer of HfO₂, less this stack's. In trials with Tc alone, no chain of bonds joined the silica to the hafnia in 8 of 11 cells. The shift of such a cell is that of two separate faces with the oxide between them, and not of a bonded gate stack.", "check_against_measurements": "This method missed its check: for six elements, differences between mean shifts were 0.32 V off, where 0.25 was allowed and predicting no change gives 0.44. That supports a large change's direction, and not its size. The other quantities are unchecked. No measured shift was compared for B. No measured shift was compared for Tc.", "limits": "There is no silicon channel, gate metal or fixed charge, and the layer was put at the interface by hand. The potentials have no explicit long-range electrostatics. PET-MAD's energies favour large dipoles more than r²SCAN's do, so it probably exaggerates differences between layers. The slab's free faces can set its gap. The melt's height is fixed by an assumed volume for each oxide, which the added thickness mostly repeats.", "note": "This is one small glass. Its step scatters from glass to glass by 0.6 to 1.2 V, depending on the layer, so only the mean of many is a prediction. A state's shares are as the DFT code divides it among the atoms, and another division would give other shares.", "zero_of_the_shifts": "The blank only adds HfO₂ to HfO₂, which should shift nothing, yet its vacuum step lies 0.26 ± 0.05 V from that of the stack with no layer, for an unknown cause. So the zero of these shifts is unsure by about that much, and those from the blank were mostly more negative than the measured ones.", "r2SCAN": {"vacuum_step_hafnia_less_silica_eV": -0.771, "slab_gap_eV": 0.69, "highest_filled_state_shares": {"O": 0.96, "Si": 0.0, "Hf": 0.04, "Tc": 0.0, "B": 0.0}, "lowest_empty_state_shares": {"O": 0.45, "Si": 0.0, "Hf": 0.04, "Tc": 0.51, "B": 0.0}, "threshold_shift_V": -0.722, "largest_force_left_eV_per_angstrom": 0.092, "dopants": {"B": {"effective_coordination_number": 2.82, "oxygen_bond_angstrom": 1.376, "share_of_its_oxygens_on_Si": 0.0, "share_of_its_oxygens_on_Hf": 0.5}, "Tc": {"effective_coordination_number": 4.19, "oxygen_bond_angstrom": 1.74, "share_of_its_oxygens_on_Si": 0.0, "share_of_its_oxygens_on_Hf": 0.65}}, "Si_O_Si_bridges": 47, "oxygens_on_one_Si": 2, "O_O_bonds": 0}, "HSE06_on_that_structure": {"vacuum_step_hafnia_less_silica_eV": -0.767, "slab_gap_eV": 1.502}, "structure_from_the_learned_potentials": {"cell_angstrom": [10.5, 10.5, 32.0], "elements": "O Si Si O O Si Si O O Si O O Si O O O O O Si O O O O O O O O O Si O O Si O O O Si Si O O O Si O O O Si O O Si O O Si Si Si O Si O O O O Si O O Si Si Si O Si Si O O O O Hf Hf O Hf Hf O O O Hf Hf O O O O O O O O O O Hf O O O Hf Hf Hf O O O O O O Hf O Hf O O O O O O O O O Hf Hf Hf O O O Hf O O O Hf O O Hf Hf Hf O O Hf O O Hf O O Hf O Hf O O O O O O Tc O O O O B Tc Tc O O O O O O O O B O O Tc O Tc O Tc O O", "tags": "10001011111010010011000010101010111011110000100001011100011010100010011012111211221212221212222112122111222112121122222121111112121121222211112211111111111111111111111111111111", "positions_angstrom": [[10.265, 10.5, 10.327], [2.773, 7.508, 6.379], [5.548, 6.995, 7.184], [3.584, 1.217, 8.124], [2.553, 1.071, 10.395], [3.217, 6.475, 8.89], [10.442, 4.857, 10.838], [2.93, 2.422, 12.487], [4.661, 10.109, 10.034], [4.838, 9.747, 11.611], [8.21, 2.56, 9.474], [2.497, 7.604, 7.979], [2.476, 0.958, 12.016], [8.548, 8.969, 6.222], [0.393, 4.509, 6.958], [10.384, 8.716, 12.382], [6.854, 7.806, 7.696], [10.115, 5.268, 9.321], [3.984, 1.009, 9.626], [4.844, 8.16, 11.612], [9.142, 8.653, 8.792], [6.147, 5.694, 6.422], [2.276, 0.732, 5.992], [8.913, 0.657, 7.759], [1.22, 3.854, 10.869], [10.33, 0.14, 5.614], [0.995, 0.609, 12.546], [8.212, 4.478, 7.665], [10.243, 10.269, 11.952], [4.796, 1.503, 5.842], [9.116, 4.134, 11.424], [2.027, 4.667, 6.912], [3.12, 6.571, 10.484], [8.802, 0.208, 12.497], [5.103, 2.093, 10.068], [0.05, 9.358, 9.212], [5.232, 3.7, 9.877], [3.586, 10.368, 12.465], [6.178, 10.356, 12.272], [2.274, 7.742, 12.444], [6.69, 4.342, 7.122], [7.545, 0.778, 5.498], [4.416, 7.71, 6.227], [2.776, 3.269, 6.502], [7.463, 0.617, 11.693], [5.593, 3.934, 8.265], [2.401, 5.958, 5.944], [9.656, 5.201, 7.774], [9.346, 6.672, 7.163], [7.356, 2.21, 11.92], [8.824, 0.057, 6.227], [2.613, 3.826, 11.712], [0.869, 7.683, 11.613], [0.921, 8.249, 10.072], [1.202, 10.078, 6.319], [2.55, 5.073, 8.4], [4.798, 6.534, 8.544], [0.223, 6.21, 11.661], [3.877, 4.154, 10.682], [6.364, 1.635, 6.255], [6.546, 4.29, 10.63], [6.475, 1.238, 7.837], [7.84, 3.334, 10.871], [3.366, 1.736, 6.609], [7.773, 1.135, 8.821], [0.888, 9.844, 7.91], [3.69, 7.09, 11.938], [8.456, 7.984, 7.487], [6.737, 3.186, 6.01], [2.346, 4.751, 12.998], [7.514, 0.198, 10.108], [1.851, 8.677, 5.726], [9.558, 0.29, 20.698], [4.642, 2.182, 26.076], [7.704, 2.218, 15.116], [7.974, 8.495, 22.366], [5.426, 7.872, 18.8], [2.891, 1.033, 26.5], [9.812, 4.642, 22.646], [3.098, 0.701, 19.466], [2.889, 10.099, 24.973], [6.394, 10.098, 24.971], [2.898, 9.969, 22.839], [4.641, 3.435, 24.494], [8.356, 6.694, 21.49], [6.394, 8.725, 26.441], [9.892, 8.724, 26.452], [8.152, 8.687, 24.489], [5.436, 0.599, 15.774], [2.889, 6.286, 26.501], [8.208, 8.764, 15.652], [4.642, 0.71, 24.685], [9.889, 4.844, 24.977], [8.141, 5.963, 24.681], [6.392, 1.033, 26.499], [8.088, 9.464, 20.673], [8.274, 3.447, 22.349], [4.641, 7.432, 26.073], [4.631, 8.928, 22.43], [1.133, 8.686, 24.489], [8.144, 3.437, 24.492], [9.814, 9.698, 22.697], [1.651, 5.196, 21.466], [6.376, 9.869, 22.857], [1.14, 0.714, 24.684], [2.888, 4.846, 24.979], [4.64, 5.96, 24.686], [1.242, 8.836, 22.29], [6.094, 7.417, 22.403], [6.393, 3.474, 26.447], [2.965, 7.5, 22.33], [8.143, 0.713, 24.681], [9.925, 3.908, 17.664], [8.987, 6.347, 14.643], [1.14, 3.435, 24.497], [2.887, 8.726, 26.441], [6.391, 6.285, 26.5], [8.143, 2.18, 26.075], [6.391, 4.846, 24.976], [6.438, 5.772, 21.336], [4.642, 8.685, 24.489], [7.655, 4.195, 20.465], [3.589, 7.135, 18.443], [6.147, 2.77, 16.267], [7.107, 4.075, 17.353], [10.431, 7.138, 22.75], [6.724, 6.44, 19.197], [8.143, 7.432, 26.072], [0.993, 7.411, 20.565], [9.887, 3.472, 26.451], [2.183, 7.74, 17.034], [8.156, 5.026, 18.671], [1.138, 7.433, 26.074], [1.777, 4.126, 15.93], [9.888, 6.281, 26.502], [9.892, 10.094, 24.975], [9.891, 1.029, 26.502], [1.139, 5.961, 24.686], [3.023, 6.672, 20.552], [1.637, 9.246, 18.253], [4.417, 6.167, 13.043], [3.56, 5.148, 14.5], [2.891, 3.475, 26.452], [1.14, 2.179, 26.079], [8.795, 6.621, 17.406], [9.918, 5.379, 19.888], [4.56, 5.521, 20.693], [2.118, 3.684, 18.66], [5.704, 8.284, 16.771], [4.878, 3.849, 15.294], [9.209, 7.432, 15.897], [5.396, 2.095, 18.162], [6.554, 4.497, 22.837], [9.689, 10.46, 18.44], [1.169, 6.078, 17.789], [8.383, 1.409, 15.921], [6.167, 1.028, 19.323], [1.554, 0.512, 18.822], [3.064, 6.628, 15.65], [9.644, 0.871, 16.091], [7.787, 0.972, 17.166], [4.474, 8.384, 20.452], [5.223, 8.823, 14.163], [1.656, 1.265, 17.311], [0.921, 9.995, 20.707], [7.757, 1.521, 19.656], [9.146, 0.496, 17.379], [8.996, 1.738, 21.926], [0.502, 1.663, 19.683], [1.112, 4.347, 17.498], [6.005, 9.878, 18.748], [4.951, 9.442, 15.677], [5.376, 1.137, 20.793], [0.051, 5.977, 21.421], [3.263, 9.371, 16.074], [0.39, 7.948, 15.949]]}, "structure_after_r2SCAN": {"cell_angstrom": [10.5, 10.5, 32.0], "elements": "O Si Si O O Si Si O O Si O O Si O O O O O Si O O O O O O O O O Si O O Si O O O Si Si O O O Si O O O Si O O Si O O Si Si Si O Si O O O O Si O O Si Si Si O Si Si O O O O Hf Hf O Hf Hf O O O Hf Hf O O O O O O O O O O Hf O O O Hf Hf Hf O O O O O O Hf O Hf O O O O O O O O O Hf Hf Hf O O O Hf O O O Hf O O Hf Hf Hf O O Hf O O Hf O O Hf O Hf O O O O O O Tc O O O O B Tc Tc O O O O O O O O B O O Tc O Tc O Tc O O", "tags": "10001011111010010011000010101010111011110000100001011100011010100010011012111211221212221212222112122111222112121122222121111112121121222211112211111111111111111111111111111111", "positions_angstrom": [[10.272, 10.508, 10.322], [2.773, 7.508, 6.379], [5.548, 6.995, 7.184], [3.584, 1.217, 8.124], [2.541, 1.113, 10.398], [3.217, 6.475, 8.89], [10.446, 4.866, 10.836], [2.913, 2.462, 12.505], [4.64, 10.135, 10.036], [4.828, 9.786, 11.611], [8.213, 2.56, 9.473], [2.497, 7.604, 7.979], [2.461, 1.004, 12.015], [8.548, 8.969, 6.222], [0.393, 4.509, 6.958], [10.374, 8.735, 12.375], [6.854, 7.806, 7.696], [10.115, 5.268, 9.321], [3.972, 1.038, 9.628], [4.834, 8.202, 11.615], [9.142, 8.653, 8.792], [6.147, 5.694, 6.422], [2.276, 0.732, 5.992], [8.913, 0.657, 7.759], [1.234, 3.88, 10.878], [10.33, 0.14, 5.614], [0.986, 0.633, 12.543], [8.212, 4.478, 7.665], [10.24, 10.288, 11.945], [4.796, 1.503, 5.842], [9.126, 4.134, 11.425], [2.027, 4.667, 6.912], [3.124, 6.586, 10.487], [8.798, 0.22, 12.492], [5.093, 2.117, 10.075], [0.05, 9.358, 9.212], [5.234, 3.721, 9.878], [3.579, 10.417, 12.466], [6.169, 10.392, 12.267], [2.26, 7.778, 12.434], [6.69, 4.342, 7.122], [7.545, 0.778, 5.498], [4.416, 7.71, 6.227], [2.776, 3.269, 6.502], [7.462, 0.633, 11.688], [5.593, 3.934, 8.265], [2.401, 5.958, 5.944], [9.656, 5.201, 7.774], [9.346, 6.672, 7.163], [7.358, 2.224, 11.908], [8.824, 0.057, 6.227], [2.623, 3.869, 11.727], [0.854, 7.697, 11.605], [0.922, 8.253, 10.069], [1.202, 10.078, 6.319], [2.55, 5.073, 8.4], [4.798, 6.534, 8.544], [0.216, 6.223, 11.66], [3.894, 4.186, 10.705], [6.364, 1.635, 6.255], [6.557, 4.304, 10.62], [6.475, 1.238, 7.837], [7.847, 3.346, 10.861], [3.366, 1.736, 6.609], [7.773, 1.135, 8.821], [0.888, 9.844, 7.91], [3.68, 7.134, 11.933], [8.456, 7.984, 7.487], [6.737, 3.186, 6.01], [2.338, 4.81, 12.999], [7.516, 0.201, 10.108], [1.851, 8.677, 5.726], [9.553, 0.583, 20.704], [4.652, 2.489, 26.013], [7.574, 2.438, 15.07], [8.034, 8.697, 22.334], [5.197, 8.102, 18.78], [2.901, 1.341, 26.437], [9.787, 5.007, 22.58], [3.081, 0.944, 19.285], [2.899, 10.407, 24.91], [6.404, 10.405, 24.908], [2.919, 10.241, 22.759], [4.651, 3.742, 24.432], [8.337, 6.856, 21.302], [6.404, 9.032, 26.378], [9.902, 9.031, 26.39], [8.162, 8.994, 24.427], [5.24, 0.846, 15.652], [2.899, 6.593, 26.439], [7.994, 9.007, 15.5], [4.652, 1.018, 24.622], [9.899, 5.151, 24.914], [8.151, 6.27, 24.619], [6.402, 1.34, 26.436], [8.216, 9.631, 20.649], [8.26, 3.777, 22.309], [4.651, 7.74, 26.01], [4.65, 9.186, 22.387], [1.143, 8.994, 24.427], [8.154, 3.744, 24.43], [9.849, 10.117, 22.678], [1.433, 5.517, 21.385], [6.4, 10.108, 22.766], [1.15, 1.021, 24.621], [2.898, 5.153, 24.917], [4.65, 6.267, 24.624], [1.232, 9.17, 22.261], [6.136, 7.667, 22.277], [6.403, 3.782, 26.384], [2.871, 7.743, 22.305], [8.153, 1.021, 24.618], [9.83, 4.107, 17.601], [8.904, 6.657, 14.453], [1.15, 3.742, 24.434], [2.897, 9.033, 26.378], [6.401, 6.592, 26.437], [8.153, 2.488, 26.012], [6.401, 5.154, 24.914], [6.3, 5.984, 21.239], [4.652, 8.992, 24.427], [7.56, 4.457, 20.378], [3.335, 7.404, 18.424], [6.048, 2.977, 16.288], [7.02, 4.299, 17.33], [10.139, 7.6, 22.623], [6.568, 6.71, 19.117], [8.153, 7.74, 26.01], [0.86, 7.734, 20.51], [9.897, 3.78, 26.388], [2.016, 8.032, 16.941], [8.012, 5.329, 18.618], [1.148, 7.741, 26.011], [1.7, 4.35, 15.928], [9.898, 6.588, 26.439], [9.902, 10.402, 24.912], [9.901, 1.337, 26.439], [1.149, 6.268, 24.623], [2.856, 6.848, 20.574], [1.518, 9.607, 18.089], [4.396, 6.255, 13.082], [3.45, 5.328, 14.537], [2.901, 3.782, 26.389], [1.15, 2.487, 26.016], [8.625, 6.868, 17.215], [9.84, 5.69, 19.722], [4.436, 5.746, 20.623], [1.99, 4.141, 18.691], [5.427, 8.665, 16.784], [4.758, 4.07, 15.358], [9.046, 7.716, 15.735], [5.243, 2.327, 18.15], [6.521, 4.79, 22.77], [9.619, 10.865, 18.444], [0.902, 6.388, 17.588], [8.257, 1.635, 15.874], [5.935, 1.273, 19.384], [1.49, 0.852, 18.732], [2.936, 6.881, 15.623], [9.523, 1.116, 16.056], [7.659, 1.228, 17.134], [4.34, 8.606, 20.437], [5.134, 8.991, 14.138], [1.526, 1.699, 17.268], [0.911, 10.254, 20.622], [7.535, 1.706, 19.686], [9.038, 0.812, 17.361], [8.938, 2.076, 21.842], [0.526, 1.97, 19.711], [0.975, 4.643, 17.455], [5.87, 10.096, 18.876], [4.719, 9.708, 15.569], [5.149, 1.449, 20.848], [-0.172, 6.379, 21.286], [3.009, 9.655, 15.816], [0.199, 8.297, 15.849]]}, "run_times": ["melt and quench of 2 cells with the learned potential PET-MAD, 64 runs (176 atoms): 3,810 to 7,221 s each on 4 vCPUs (AMD EPYC).", "r²SCAN relaxation, 127 runs (176 atoms): 197 to 989 s each on 16 vCPUs (AMD EPYC, Intel Xeon).", "HSE06 single point, 3 runs (176 atoms): 1,290 to 1,454 s each on 16 vCPUs (AMD EPYC, Intel Xeon)."]}